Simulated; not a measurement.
{"formula": "Sr2Pd3CuSb4", "space_group": "P-4m2", "property": "Bader charges", "method": {"name": "r²SCAN, with Bader's analysis of the density", "program": "our DFT code", "known_error": "In our tests on over 100 crystals, our DFT code's and VASP's mean charges of an element differed by 0.01 e in the median, and by about 0.3 e at most, in perchlorates, where our DFT code's match a calculation with all the electrons."}, "notes": ["Sites are numbered by element in the order of the structure's list, and are given only where an element's atoms differ by 0.05 e or more.", "A Bader charge is not an oxidation state: in a salt it's usually smaller, and in an alloy it also counts how the atoms share the space.", "Our own script averages the atoms' charges, and gives any maximum of the density on a bond between two like atoms of a non-metal or metalloid to those atoms.", "Electrons between the atoms, as in an electride, count as an atom's unless the density has a maximum there.", "The values leave out spin–orbit coupling."], "structure": {"cell": {"a": 4.633, "c": 10.838}, "sites": [["Sr", "2g", 0, 0.5, 0.2399], ["Pd", "1a", 0, 0, 0], ["Pd", "2g", 0, 0.5, 0.6291], ["Cu", "1b", 0.5, 0.5, 0], ["Sb", "1c", 0.5, 0.5, 0.5], ["Sb", "1d", 0, 0, 0.5], ["Sb", "2g", 0, 0.5, 0.8742]], "relaxed_in": "r²SCAN", "starting_structure": "a calculated one from the Alexandria database"}, "values": {"mean_charges_e": {"Sr": 1.44, "Pd": -0.7, "Cu": -0.06, "Sb": -0.18}, "charges_of_unlike_sites_e": {"Pd1": -0.62, "Pd2": -0.75, "Sb1": 0.02, "Sb2": 0.02, "Sb3": -0.37}, "mean_basin_volumes_Å3": {"Sr": 19.6, "Pd": 22.7, "Cu": 16.8, "Sb": 27.1}}, "ground_state": {"method": "r²SCAN", "program": "our DFT code", "energy_above_hull_meV_per_atom": 6, "magnetic_order": "none"}, "run_times": {"this_property": ["Our DFT code, r²SCAN single point with Bader charges (10 atoms, 384 k-points): 45 s on 4 vCPUs (AMD EPYC)."]}}